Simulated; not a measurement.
{"formula": "C7H15NO4", "space_group": "P2_1", "property": "band gap", "method": {"name": "HSE06, without phonons or spin–orbit coupling, but for the values that name the coupling", "program": "dft", "known_error": "In our tests on crystals of molecules or rare-gas atoms, HSE06's gap was 2 to 4.6 eV narrower than our G₀W₀'s and 3.8 narrower than one measured band gap, though 0.3 above one edge of absorption."}, "notes": ["HSE06's band edges were sought on its k-mesh, at points where the ground state's bands lie at or near their edges, and where its own levels pointed to a narrower gap. So a place that symmetry doesn't fix is usually taken from those bands, and is only rough.", "Coordinates of k are in the reciprocal axes of the conventional cell."], "structure": {"cell": {"a": 5.966, "b": 7.05, "c": 9.842, "beta": 105.64}, "sites": [["C", "2a", 0.0173, 0, 0.2238], ["C", "2a", 0.1152, 0.3451, 0.2849], ["C", "2a", 0.1278, 0.9239, 0.7813], ["C", "2a", 0.1745, 0.3069, 0.4437], ["C", "2a", 0.2041, 0.1905, 0.0774], ["C", "2a", 0.374, 0.1584, 0.4694], ["C", "2a", 0.4122, 0.1207, 0.3248], ["H", "2a", 0.0285, 0.1822, 0.5749], ["H", "2a", -0.0107, 0.9898, 0.3281], ["H", "2a", 0.0315, 0.2097, 0.0062], ["H", "2a", 0.1024, 0.8727, 0.2], ["H", "2a", 0.1462, 0.5274, 0.8542], ["H", "2a", 0.2374, 0.4503, 0.2644], ["H", "2a", 0.2334, 0.4394, 0.4998], ["H", "2a", 0.285, 0.064, 0.0482], ["H", "2a", 0.314, 0.3139, 0.0778], ["H", "2a", 0.3187, 0.0309, 0.5145], ["H", "2a", 0.3641, 0.732, 0.056], ["H", "2a", 0.4599, 0.9761, 0.3049], ["H", "2a", 0.4634, 0.7193, 0.6996], ["H", "2a", 0.4509, 0.1516, 0.813], ["H", "2a", 0.4665, 0.7101, 0.457], ["O", "2a", 0.0257, 0.7403, 0.5197], ["O", "2a", 0.1631, 0.084, 0.7331], ["O", "2a", 0.2686, 0.8349, 0.8761], ["O", "2a", 0.3859, 0.6929, 0.1533], ["N", "2a", 0.1794, 0.1628, 0.2225]], "relaxed_in": "r²SCAN+rVV10", "starting_structure": "a measured one from the Crystallography Open Database"}, "values": {"band_gap_eV": 7.22, "gap_type": "direct", "valence_top_at": "near k = (0.48, 0.4, −0.48)", "conduction_bottom_at": "near k = (0.48, 0.4, −0.48)", "least_direct_gap_eV": 7.22, "band_gap_with_spin_orbit_eV": 7.22}, "ground_state": {"method": "r²SCAN+rVV10", "program": "dft", "energy_above_hull_meV_per_atom": 137, "band_gap_eV": 5.84, "magnetic_order": "none"}, "notes_on_the_results": {"notes": ["The valence bands are as high at the zone-boundary point k = (0, 0, 0.5), to within 0.01 eV.", "The conduction bands are as low at a point near k = (0.43, 0.23, −0.51), to within 0.01 eV.", "Spin–orbit coupling doesn't change the gap in r²SCAN on this structure, and so is taken not to change HSE06's."]}, "run_times": {"this_property": ["HSE06 single point with band energies (54 atoms, 16 k-points, bands at 7 k-points): 28 s on 16 vCPUs (AMD EPYC).", "r²SCAN single point, 2 runs (54 atoms): 10 s (24 k-points) and 21 s (108 k-points) on 16 vCPUs (AMD EPYC).", "r²SCAN single point with band energies, 2 runs (54 atoms, 24 k-points): 15 s (bands at 41 k-points) and 25 s (bands at 80 k-points) on 16 vCPUs (AMD EPYC).", "r²SCAN+SOC single point with band energies (54 atoms, 24 k-points, with a search for the band edges over many further k-points): 70 s on 16 vCPUs (AMD EPYC).", "Together these used 45 vCPU-minutes.", "Of these, the runs added for a study of the band edges with spin–orbit coupling (methods run: r²SCAN, r²SCAN+SOC) used 38 vCPU-minutes.", "A calculation may also rest on runs that weren't added for it."]}}